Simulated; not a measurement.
{"formula": "ZrPd9In2", "space_group": "P4/mmm", "property": "optical response and colour of a metal", "method": {"name": "r²SCAN", "program": "dft", "known_error": "In our tests on 21 metals, its reflectance near 633 nm missed the measured one by 4 percentage points in the median, but by 19 to 28 in copper, TiN and AuAl₂, and in an earlier test by 38 in VN."}, "notes": ["The spectrum is that of independent particles, without local fields or spin–orbit coupling. The free electrons' damping isn't calculated, but taken as 0.1 eV. The transitions between bands are smeared by 0.1 eV, and their lifetimes, which would smooth peaks and dips, are left out.", "A reflectance is a flat surface's at normal incidence, and the colour is that of its mirror reflection in daylight. They and ε are means over polarisations. The film is free-standing and has that mean ε, and the sunlight is AM1.5G. The sphere is far smaller than the wavelength, and a value for a range is a mean over photon energy.", "The lowest plasmon is taken as the first energy at which ε₁ rises through zero with an ε₂ under 2, or under 5 if that zero is sharp."], "structure": {"cell": {"a": 4.003, "c": 11.985}, "sites": [["Zr", "1a", 0, 0, 0], ["Pd", "1c", 0.5, 0.5, 0], ["Pd", "2e", 0, 0.5, 0.5], ["Pd", "2h", 0.5, 0.5, 0.331], ["Pd", "4i", 0, 0.5, 0.164], ["In", "2g", 0, 0, 0.336]], "relaxed_in": "r²SCAN", "starting_structure": "a calculated one from the Alexandria database"}, "values": {"unscreened_plasma_energy_of_free_electrons_eV": 3.7, "least_unscreened_plasma_energy_over_polarisations_eV": 2.74, "polarisation_of_plasmon_and_onset": "across c", "lowest_plasmon_eV": null, "interband_onset_eV": null, "reflectance_percent": {"450 nm": 60, "550 nm": 68, "633 nm": 59, "650 nm": 58}, "permittivity_at_633_nm": {"ε1": 7.7, "ε2": 34}, "interband_ε2": {"0.5 eV": 54, "0.75 eV": 45, "1 eV": 28, "1.25 eV": 24, "1.5 eV": 29, "2 eV": 36, "3 eV": 12, "5 eV": 6.8}, "colour_CIELAB": {"L*": 85, "a*": -7, "b*": 4, "C*": 9}, "sunlight_absorbed_by_an_opaque_piece_percent": 40, "daylight_through_a_10_nm_film_percent": 12, "width_of_hyperbolic_range_eV": 0.0, "absorption_of_a_small_sphere_in_water_um2_per_um3": {"400 to 700 nm": 13, "700 to 1350 nm": 4.2}, "mean_interband_ε2_from_800_to_2500_nm": 35}, "ground_state": {"method": "r²SCAN", "program": "dft", "energy_above_hull_meV_per_atom": 11, "magnetic_order": "none"}, "notes_on_the_results": {"notes": ["The free electrons' plasma energy is 3.70 eV (4.1 across c and 2.7 along c). The plasmon is given for light polarised across c, where the crystal conducts best. That polarisation's ε₁ first rises through zero at 0.97 eV, but with an ε₂ of 26 that is too damped to count as a plasmon. That polarisation has no plasmon up to 24 eV.", "Up to 8 eV, the mean ε₂ of the transitions between bands has local peaks of 54 at 0.6 eV and 39 at 2.1 eV. For light polarised across c, the ε₂ of the transitions between bands is already over 1 at 0.3 eV, the lowest energy that is looked at, so no onset is given.", "The absorption of a small sphere of it in water has no strong, clear peak between 0.5 and 5 eV, but rises to 77 μm² per μm³ by 5 eV. The sphere's plasmon needs ε₁ near −3.5 and a small ε₂.", "From 0.32 eV to 0.85 eV, ε₁ is negative for one polarisation and positive for another, and that is the widest of several such stretches. But to count as hyperbolic it has to be larger in size than ε₂ in both, and no such range is 0.05 eV wide. Within that stretch it comes nearest at 0.44 eV, where ε is −29 + 64i across c and 24 + 68i along c."]}, "run_times": {"this_property": ["r²SCAN single point with independent-particle optics (12 atoms, 324 k-points, 162-point k-mesh for the optics, 209 bands, k·p interpolation between the k-points): 7.3 min on 4 vCPUs (Intel Xeon)."]}}